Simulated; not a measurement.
{"formula": "Y6Rh2S", "space_group": "P2_1/c", "property": "magnetic ground state among collinear orders", "method": {"name": "r²SCAN", "program": "dft", "known_error": "On metals with no moment on V to Ni or in an f shell in our tests, it told rightly whether a magnet has a net moment or is an antiferromagnet in 4 of 7, gave moments to 7 of 18 that have no magnetic order, and made weak magnets' moments several times too large. Its competing phases and elements may have used any of our builds. Put on one zero, their energies agreed within 0.13 meV per atom in nine of ten, but about one magnetic run in fifty ended in another state."}, "notes": ["The moments are spins alone, and a site's is that within a sphere whose radius is about 0.4 of its atom's shortest bond.", "A label such as Y1 counts that element's sites, in the structure's order.", "The polarisation is averaged over about 0.1 eV."], "caution": "Some of these results are doubtful; see the notes after them.", "values": {"magnetic_order": "ferromagnetic", "kind_of_order_is_decided_in_this_method": false, "net_moment_μB_per_formula_unit": 1.04, "magnetisation_T": 0.052, "site_moments_μB": {"Y1": 0.04, "Y2": 0.06, "Rh": 0.05}, "spin_polarisation_at_fermi_level_percent": 5, "list_of_orders": [{"order": "parallel spins", "energy_meV_per_magnetic_atom": 0}, {"order": "no moments", "energy_meV_per_magnetic_atom": 3.5}]}, "structure": {"cell": {"a": 6.57, "b": 7.139, "c": 11.687, "beta": 121.41}, "sites": [["Y", "4e", 0.1046, 0.0503, 0.2548], ["Y", "4e", 0.2559, 0.6691, 0.0756], ["Y", "4e", 0.4053, 0.1817, 0.0696], ["Rh", "4e", 0.314, 0.1108, 0.7688], ["S", "2a", 0, 0, 0]], "relaxed_in": "r²SCAN", "starting_structure": "a calculated one from the Alexandria database"}, "ground_state": {"method": "r²SCAN", "program": "dft", "energy_above_hull_meV_per_atom": 60}, "notes_on_the_results": {"notes": ["By their coarse meshes of k-points, the list's energies can be several meV off.", "The magnetic order is undecided, since the lowest states are too close to rank with confidence. One of them has no moments, and the values are for another. The pairs that S bridges at over 140° are Y–S–Y at 5.36 to 5.53 Å (180°). DFT often gives a metal weak moments that the real one lacks, so this one's may not be real.", "No state is clearly lower than this one, of those found from 11 collinear starts. The list's distances and energies, per Y or Rh atom, are from rougher runs with fewer k-points, on the structure relaxed from parallel spins. With the two compared states relaxed and with the full k-points, the best other state lies 3.4 meV per Y or Rh atom higher. One rougher run, whose opposed spins are slight within the atomic spheres, ended 0.5 meV per Y or Rh atom above parallel spins, and isn't counted among the other states."]}}